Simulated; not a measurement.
{"formula": "NiPdTaTe3", "space_group": "P2_1/m", "property": "band gap", "method": {"name": "HSE06, without phonons or spin–orbit coupling, but for the values that name the coupling", "program": "dft", "known_error": "In our tests HSE06 closed several narrow gaps, of up to 0.3 eV, and an optical one of 0.75 eV. A zero can also be false where the real crystal has a lower symmetry."}, "notes": ["The calculation keeps the crystal's symmetry, so it could miss a gap that needs orbitals or charges to order, or atoms to pair."], "structure": {"cell": {"a": 7.694, "b": 3.74, "c": 10.387, "beta": 106.94}, "sites": [["Ni", "2e", 0.0427, 0.25, 0.4355], ["Pd", "2e", 0.6106, 0.25, 0.0926], ["Ta", "2e", 0.1997, 0.25, 0.6965], ["Te", "2e", 0.5674, 0.25, 0.8177], ["Te", "2e", 0.7272, 0.25, 0.4944], ["Te", "2e", 0.9717, 0.25, 0.1792]], "relaxed_in": "r²SCAN+rVV10", "starting_structure": "a calculated one, made by putting other elements into a structure from the Materials Project or the Crystallography Open Database and relaxing it with the learned potential PET-OMat"}, "values": {"band_gap_eV": 0.0, "band_gap_with_spin_orbit_eV": 0.0}, "ground_state": {"method": "r²SCAN+rVV10", "program": "dft", "energy_above_hull_meV_per_atom": 0, "band_gap_eV": 0.0, "band_gap_with_spin_orbit_eV": 0.0, "magnetic_order": "none"}, "notes_on_the_results": {"notes": ["When HSE06 is made self-consistent with spin–orbit coupling, there is still no gap."]}, "run_times": {"this_property": ["HSE06 single point with band energies (12 atoms, 70 k-points, bands at 11 k-points): 52 s on 16 vCPUs (AMD EPYC).", "HSE06 single point (12 atoms, 70 k-points): 42 s on 16 vCPUs (AMD EPYC).", "r²SCAN+SOC single point with band energies (12 atoms, 100 k-points, with a search for the band edges over many further k-points): 47 s on 16 vCPUs (AMD EPYC).", "HSE06+SOC single point with band energies (12 atoms, 70 k-points, bands at 3 k-points): 7.7 min on 16 vCPUs (AMD EPYC).", "r²SCAN single point (12 atoms, 36 k-points): 10 s on 4 vCPUs (AMD EPYC).", "r²SCAN single point (12 atoms, 330 k-points): 14 s on 16 vCPUs (AMD EPYC).", "r²SCAN single point with band energies (12 atoms, 160 k-points, bands at 234 k-points): 22 s on 16 vCPUs (AMD EPYC).", "Together these used 2.8 vCPU-hours."]}}